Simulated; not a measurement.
{"formula": "Sc2Fe3Cu", "space_group": "P6_3/mmc", "property": "relaxed structure and formation energy", "method": {"name": "r²SCAN", "program": "dft", "known_error": "On magnetic metals in our tests, it missed measured formation enthalpies by 0.08 eV per atom and volumes by 2% on average. Its competing phases and elements may have used any of our builds. Put on one zero, their energies agreed within 0.13 meV per atom in nine of ten, but about one magnetic run in fifty ended in another state."}, "notes": ["A learned potential took the relaxation's first steps, and DFT finished it. No distortion of lower symmetry was looked for, except any that an order of spins or orbitals brings, so the crystal may be unstable against one.", "The hull is built from a list of measured and predicted phases of these elements, in the same method. Most of those were relaxed by a learned potential and then loosely by DFT, which in a few left the potential's cell as it was.", "In our tests the cohesive energies of 22 transition metals missed by 0.4 eV per atom on average, and a compound carries its elements' errors in proportion.", "The states at the Fermi level are averaged over about 0.1 eV.", "The formation energy is relative to hcp Sc (ferromagnetic in r²SCAN, unlike the real metal; the moments lower that metal by about 40 meV per Sc atom), ferromagnetic bcc Fe and fcc Cu.", "Our list of phases has no other structure of this formula, so none was compared.", "r²SCAN puts the magnetic metals Cr, Fe and Co too low in energy beside many of their compounds, so one that has been made can seem unstable, most of all where that element is among its competing phases. In our tests, the formation energies of CoSb, Co₂P, Zr₂Co, HfCo₂, FeGe, FeSi and Cr₃Si lay about 0.1 to 0.2 eV per atom above measured ones, but those of Pt's alloys with Cr or Fe (CrPt₃, FePt, FePt₃ and Fe₃Pt) lay about as far below.", "r²SCAN can give a metal moments that are too large, or that the real one lacks, and can choose the wrong order."], "values": {"formation_energy_eV_per_atom": -0.118, "energy_above_hull_meV_per_atom": 66, "cohesive_energy_eV_per_atom": 4.44, "band_gap_eV": 0.0, "states_at_fermi_level_per_eV_per_atom": 0.7, "unenhanced_sommerfeld_coefficient_mJ_per_K2_per_mol_of_atoms": 1.65, "density_g_per_cm3": 6.03, "volume_Å3_per_atom": 14.74, "magnetic_order": "ferrimagnetic", "kind_of_order_is_decided_in_this_method": true, "net_moment_μB_per_formula_unit": 5.56, "dimensions_of_bonding": 3, "is_polar": false, "nearest_neighbours_Å": {"Fe–Fe": 2.43, "Fe–Cu": 2.54, "Sc–Cu": 2.91}, "neighbours": {"Sc": "3 Cu at 2.91 Å, 9 Fe (6 at 2.92 and 3 at 2.96 Å) and 4 Sc (3 at 3.05 and 1 at 3.10 Å)", "Fe": "4 Fe (2 at 2.43 and 2 at 2.53 Å), 2 Cu at 2.54 Å and 6 Sc (4 at 2.92 and 2 at 2.96 Å) [icosahedron]", "Cu": "6 Fe at 2.54 Å and 6 Sc at 2.91 Å [icosahedron]"}, "lowest_mixture_of_other_formulas": [{"formula": "ScFe2", "space_group": "Fd-3m", "share_of_atoms": 0.75, "formation_energy_eV_per_atom": -0.164, "structure_is_from": "the Materials Project"}, {"formula": "ScCu2", "space_group": "I4/mmm", "share_of_atoms": 0.25, "formation_energy_eV_per_atom": -0.245, "structure_is_from": "the Materials Project"}], "energy_above_that_mixture_meV_per_atom": 66}, "structure": {"cell": {"a": 4.957, "c": 8.315}, "sites": [["Sc", "4f", "1/3", "2/3", 0.0638], ["Fe", "6h", 0.83, 0.66, 0.25], ["Cu", "2a", 0, 0, 0]], "relaxed_in": "r²SCAN", "before_relaxation": {"source": "a calculated one from the Alexandria database", "space_group": "P6_3/mmc", "cell": {"a": 4.916, "c": 8.291}, "sites": [["Sc", "4f", "1/3", "2/3", 0.0658], ["Fe", "6h", 0.8297, 0.6594, 0.25], ["Cu", "2a", 0, 0, 0]]}}, "run_times": {"relaxation_and_ground_state": ["The learned potential PET-OMat, first guess at the structure, which DFT may not use (12 atoms): 8 s on 4 vCPUs (AMD EPYC).", "r²SCAN single point, 2 runs (12 atoms, spin-polarised): 42 s (75 k-points) and 69 s (320 k-points, light settings) on 4 vCPUs (Intel Xeon).", "r²SCAN relaxation, 3 runs (spin-polarised): from 31 s (12 atoms, 320 k-points, 5 steps) to 96 s (24 atoms, 192 k-points, 4 steps) on 16 vCPUs (Intel Xeon), summing to 3.6 min.", "r²SCAN single point, 4 runs (12 atoms, light settings): from 18 s (320 k-points) to 50 s (320 k-points, spin-polarised) on 4 vCPUs (Intel Xeon), summing to 2.3 min.", "r²SCAN single point, 9 runs (spin-polarised): from 17 s (12 atoms, 600 k-points) to 60 s (24 atoms, 160 k-points, light settings) on 16 vCPUs, summing to 5.6 min.", "r²SCAN single point with band energies (12 atoms, 600 k-points, bands at 125 k-points, spin-polarised): 33 s on 16 vCPUs (Intel Xeon).", "Together these used 2.9 vCPU-hours."]}}